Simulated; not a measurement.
{"formula": "CsRbBeCl4", "space_group": "P2_1/m", "property": "refractive index and optical absorption", "method": {"name": "r²SCAN+rVV10 by independent particles, moved to HSE06's gap, without excitons, local fields, phonons or spin–orbit coupling", "program": "dft", "known_error": "In our tests on 54 crystals with direct gaps over 1.2 eV, it missed the refractive index measured below the gap by 3% on average, while Abbe numbers were about a quarter too high, and absorption near the edge was often only half the measured."}, "notes": ["The onsets rest on HSE06's gap, which is too narrow in such halides, and leave out excitons, which lower a real edge and so take back part of that error. In our tests on five, that gap lay from 1.5 eV under the measured edge of absorption to 0.3 above it.", "The remaining notes are on the crystal's structure and ground state.", "The gap of a halide in r²SCAN+rVV10 is typically 25 to 35% too narrow, by our tests."], "values": {"refractive_index_at_long_wavelengths": 1.64, "electronic_permittivity": 2.69, "refractive_index_at_589_nm": 1.66, "birefringence_at_long_wavelengths": 0.004, "birefringence_at_589_nm": 0.004, "abbe_number": 55, "onset_of_direct_absorption_at_1_per_μm_eV": 7.25, "onset_above_band_gap_eV": 0.28, "onset_of_direct_absorption_at_10_per_μm_eV": 7.83, "direct_absorption_at_589_nm_per_μm": 0, "efficiency_of_an_ideal_solar_cell_0.5_μm_thick_by_direct_absorption_percent": 0.0}, "structure": {"cell": {"a": 6.43, "b": 6.908, "c": 9.626, "beta": 111.25}, "sites": [["Cs", "2e", 0.1297, 0.25, 0.3916], ["Rb", "2e", 0.2955, 0.25, 0.9754], ["Be", "2e", 0.6506, 0.25, 0.7741], ["Cl", "2e", 0.8158, 0.25, 0.0038], ["Cl", "2e", 0.8708, 0.25, 0.6687], ["Cl", "4f", 0.4573, 0.0099, 0.7206]], "relaxed_in": "r²SCAN+rVV10", "starting_structure": "a calculated one from the Alexandria database"}, "ground_state": {"method": "r²SCAN+rVV10", "program": "dft", "energy_above_hull_meV_per_atom": 6, "magnetic_order": "none"}, "notes_on_the_results": {"notes": ["Every transition is moved up by 0.71 eV, which makes the least direct gap 7.02 eV, as in HSE06. The band gap in HSE06 is 6.98 eV, and without phonons nothing is absorbed between the two.", "The transition across r²SCAN+rVV10's least direct gap, at Γ, is weak: its Kane energy 2|p|²/m is 0.96 eV, as a mean over polarisations. The first transition at that point whose mean Kane energy is 1 eV or more lies 0.23 eV higher.", "Some polarisation reaches 1 per μm at 7.10 eV, and at 7.31 eV all of them do, a spread of 0.21 eV. The first polarisation lies along b and the last at 29° from a, 90° apart.", "Up to 14 eV, the mean ε₂, smoothed by 0.1 eV, has peaks of 3.7 at 9.3 eV and 4.0 at 11.2 eV."]}, "run_times": {"this_property": ["HSE06 single point with band energies (14 atoms, 18 k-points, bands at 6 k-points): 15 s on 16 vCPUs (Intel Xeon).", "r²SCAN+rVV10 single point with independent-particle optics (14 atoms, 54 k-points, 125 bands, k·p interpolation between the k-points): 44 s on 4 vCPUs (AMD EPYC).", "r²SCAN+rVV10 single point with independent-particle optics (14 atoms, 54 k-points, 1 k-point for the optics, 44 empty bands): 25 s on 4 vCPUs (AMD EPYC).", "Together these used 8.6 vCPU-minutes."]}}